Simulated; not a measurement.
{"formula": "MnNi7", "space_group": "Fm-3m", "property": "magnetic moments under pressure", "method": {"name": "r²SCAN, from cells of slightly less and more volume with the shape and atoms relaxed, at 0 K", "program": "dft", "known_error": "In our tests of r²SCAN on three strongly magnetic metals, the net moment's fall with pressure was within 12% of the measured one in two of them, but three times too small in YFe₂, and in 29 crystals whose d ln m/d ln V was 1 or more, another meta-GGA found no magnetic order in half, and typically differed by a factor of two in the rest."}, "notes": ["The remaining notes are on the crystal's structure and ground state.", "r²SCAN can give a metal moments that are too large, or that the real one lacks, and can choose the wrong order."], "values": {"log_moment_slope_with_log_volume": 0.64, "hydrostatic_bulk_modulus_GPa": 203}, "structure": {"cell": {"a": 7.025}, "sites": [["Mn", "4a", 0, 0, 0], ["Ni", "4b", 0.5, 0.5, 0.5], ["Ni", "24d", 0, 0.25, 0.25]], "relaxed_in": "r²SCAN", "starting_structure": "a calculated one from the Alexandria database"}, "ground_state": {"method": "r²SCAN", "program": "dft", "energy_above_hull_meV_per_atom": 17, "magnetic_order": "ferromagnetic"}, "notes_on_the_results": {"notes": ["With 2% less and more volume (steps of 0.02 in ln V), and the shape and atoms relaxed, in the same magnetic order, the pressure changes by +4.25 and −3.88 GPa, which is a bulk modulus of 203 GPa.", "The integral of the spin density's size, which is 1.25 μB per atom, changes by −1.38% when squeezed and by +1.18% when stretched, so d ln m/d ln V is 0.64. The net moment changes by −0.104 and +0.082 μB per formula unit."]}, "run_times": {"this_property": ["r²SCAN relaxation in a fixed cell, 3 runs (8 atoms, 1,024 k-points, spin-polarised, 1 step): 17 to 19 s each on 16 vCPUs (AMD EPYC), summing to 54 s."]}}